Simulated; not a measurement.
{"formula": "Co2S3", "space_group": "R-3c", "property": "band gap", "method": {"name": "HSE06, without phonons or spin–orbit coupling, but for the values that name the coupling", "program": "dft", "known_error": "In our tests on eight compounds of Cr, Fe, Co or Ni without moments, HSE06's gap was always wider than the measured one, by 0.5 to 2.3 eV, about as much as it lay above plain r²SCAN's."}, "notes": ["If this gap lies between the filled and the empty d levels of Co, HSE06 may overstate it, since in pyrite it sets such levels over 1 eV farther apart than GW does (Zhang and Jiang, 2021, Front. Chem. 9, 747972).", "The change that spin–orbit coupling makes to the gap is from HSE06 made self-consistent with it.", "Coordinates of k are in the reciprocal axes of the conventional cell."], "caution": "The crystal's structure or ground state is in some doubt; see the notes after the results.", "structure": {"cell": {"a": 5.664, "c": 15.065}, "sites": [["Co", "12c", 0, 0, 0.1509], ["S", "18e", 0.303, 0, 0.25]], "relaxed_in": "r²SCAN", "starting_structure": "a calculated one from the Materials Project"}, "values": {"band_gap_eV": 0.77, "gap_type": "indirect", "valence_top_at": "Γ", "conduction_bottom_at": "zone-boundary point k = (0, 0.5, 1)", "least_direct_gap_eV": 0.96, "least_direct_gap_at": "Γ", "band_gap_with_spin_orbit_eV": 0.77, "least_direct_gap_with_spin_orbit_eV": 0.95}, "ground_state": {"method": "r²SCAN", "program": "dft", "energy_above_hull_meV_per_atom": 23, "band_gap_eV": 0.06, "magnetic_order": "none"}, "notes_on_the_results": {"notes": ["The remaining notes are on the crystal's structure and ground state.", "Learned potentials relaxed some other structures of this formula and put them higher, and DFT didn't calculate them, so one may still be lower."]}, "run_times": {"this_property": ["HSE06 single point with band energies, 2 runs (10 atoms, 5×5×5 k-mesh): 26 s (bands at 2 k-points) and 27 s (bands at 3 k-points) on 16 vCPUs (AMD EPYC).", "HSE06 single point (10 atoms, 5×5×5 k-mesh): 40 s on 16 vCPUs (AMD EPYC).", "r²SCAN+SOC single point with band energies (10 atoms, 6×6×6 k-mesh, with a search for the band edges over many further k-points): 10 s on 16 vCPUs (AMD EPYC).", "HSE06+SOC single point with band energies, 2 runs (10 atoms, 5×5×5 k-mesh): 3.3 min (bands at 1 k-point) and 3.6 min (bands at 3 k-points) on 16 vCPUs (AMD EPYC).", "Together these used 2.3 vCPU-hours."]}}